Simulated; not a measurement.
{"series": "Exchange of hydroxide, oxide or water for HF, to give M(VI) with 4 × fluoride, at a net charge of 0", "what_changes": "the element M", "about": "These values are gathered from the members' own records, and the series may have further members that aren't given here. A pair of members is compared in the methods that have both. The methods disagree on it if two put it in opposite orders, each by more than any stated margin, and it's otherwise too close to tell if one is within that margin. Signs are counted likewise. A percentage is null where the mean size is within the margin. Agreement between methods doesn't show that they're right.", "quantities": [{"quantity": "log₁₀ K of exchange, with 12 outer waters", "methods_and_checks": ["Single points in def2-TZVPD and SMD water, with any CCSD(T) in a local approximation (DLPNO) and near its basis limit, on B3LYP-D4's structures and vibrations of the lowest forms that a learned potential proposed, at 25 °C. Any CCSD(T) has ωB97M-V's outer waters. All methods share their arrangements, which scatter by about 6 kJ/mol a solute, so small differences between members may be chance. We found too few measured constants of this sort to check it. As a rough guide, this is the check of our binding constants. Against 553 binding constants that were measured, or follow from measured constants, ωB97M-V's values with 12 outer waters were 2.5 powers of ten off on average (50% of their mean size), with a mean error of +1.8.", {"for": ["Mo", "W"], "about": "The local approximation can err more for a metal's oxo ions than for other species. On seven such reactions it was within 0.04 eV of canonical CCSD(T) for four, and off by 1.0, 2.2 and 2.3 powers of ten for the rest, the last being for HMnO₄'s pKa with no outer waters, which it puts at −2.0 against the canonical −4.3 (about 50% off)."}], "members": [{"member": "Mo", "note": "[MoOF₃(OH)(H₂O)] + HF ⇌ [MoOF₄(H₂O)] + H₂O. Its record lists a doubt.", "ωB97M-V": -3.4, "PBE0-D3(BJ)": -3.8, "r²SCAN-D4": -4.3, "CCSD(T)": -3.8}, {"member": "Ru", "note": "[RuOF₃(OH)(H₂O)] + HF ⇌ [RuOF₄(H₂O)] + H₂O. For a cluster of [RuOF₃(OH)(H₂O)]: Its closed shell is unstable: letting the spins polarise lowers PBE0's energy by 0.02 eV in a small basis, but the energies are the closed shell's. Its record lists a doubt.", "ωB97M-V": -10.3, "PBE0-D3(BJ)": -7.0, "r²SCAN-D4": -5.9}, {"member": "W", "note": "[WOF₃(OH)(H₂O)] + HF ⇌ [WOF₄(H₂O)] + H₂O.", "ωB97M-V": -4.8, "PBE0-D3(BJ)": -6.6, "r²SCAN-D4": -6.7, "CCSD(T)": -5.1}], "agreement": {"margin": 0.5, "all methods": {"on_each_member's_sign": {"agree": 3, "disagree": 0}, "on_each_pair's_order": {"agree": 2, "disagree": 1}}, "PBE0-D3(BJ) against ωB97M-V": {"on_each_member's_sign": {"agree": 3, "disagree": 0}, "on_each_pair's_order": {"agree": 2, "disagree": 0, "too_close_to_tell": 1}, "mean_difference": 0.367, "mean_absolute_difference_as_percent_of_the_mean_size": 29.7, "mean_absolute_difference_in_changes_between_members_as_percent_of_their_mean_size": 73.9}, "r²SCAN-D4 against ωB97M-V": {"on_each_member's_sign": {"agree": 3, "disagree": 0}, "on_each_pair's_order": {"agree": 2, "disagree": 1}, "mean_difference": 0.533, "mean_absolute_difference_as_percent_of_the_mean_size": 38.9, "mean_absolute_difference_in_changes_between_members_as_percent_of_their_mean_size": 91.3}, "CCSD(T) against ωB97M-V": {"on_each_member's_sign": {"agree": 2, "disagree": 0}, "on_each_pair's_order": {"agree": 1, "disagree": 0}, "mean_difference": -0.35, "mean_absolute_difference_as_percent_of_the_mean_size": 8.5, "mean_absolute_difference_in_changes_between_members_as_percent_of_their_mean_size": 7.1}}}, {"quantity": "log₁₀ K of exchange, with no outer waters", "methods_and_checks": ["Single points in def2-TZVPD and SMD water, with any CCSD(T) in a local approximation (DLPNO) and near its basis limit, on B3LYP-D4's structures and vibrations of the lowest forms that a learned potential proposed, at 25 °C. Each species' form was chosen by ωB97M-V, allowing for outer waters, and so needn't be its lowest without them, or in another method. We found too few measured constants of this sort to check it. As a rough guide, this is the check of our binding constants. Against 553 binding constants that were measured, or follow from measured constants, ωB97M-V's values with no outer waters were 9.3 powers of ten off on average (185% of their mean size), with a mean error of +9.3.", {"for": ["Mo", "W"], "about": "The local approximation can err more for a metal's oxo ions than for other species. On seven such reactions it was within 0.04 eV of canonical CCSD(T) for four, and off by 1.0, 2.2 and 2.3 powers of ten for the rest, the last being for HMnO₄'s pKa with no outer waters, which it puts at −2.0 against the canonical −4.3 (about 50% off)."}], "members": [{"member": "Mo", "note": "[MoOF₃(OH)(H₂O)] + HF ⇌ [MoOF₄(H₂O)] + H₂O. Its record lists a doubt.", "ωB97M-V": 1.0, "PBE0-D3(BJ)": 0.5, "r²SCAN-D4": 1.4, "LC-ωPBE-D3(BJ)": 1.7, "CCSD(T)": 0.6}, {"member": "Ru", "note": "[RuOF₃(OH)(H₂O)] + HF ⇌ [RuOF₄(H₂O)] + H₂O. Its record lists a doubt.", "ωB97M-V": -6.9, "PBE0-D3(BJ)": -4.5, "r²SCAN-D4": -2.2, "LC-ωPBE-D3(BJ)": -3.9}, {"member": "W", "note": "[WOF₃(OH)(H₂O)] + HF ⇌ [WOF₄(H₂O)] + H₂O.", "ωB97M-V": 1.9, "PBE0-D3(BJ)": 1.4, "r²SCAN-D4": 2.3, "LC-ωPBE-D3(BJ)": 2.4, "CCSD(T)": 1.6}], "agreement": {"margin": 0.5, "all methods": {"on_each_member's_sign": {"agree": 2, "disagree": 0, "too_close_to_tell": 1}, "on_each_pair's_order": {"agree": 3, "disagree": 0}}, "PBE0-D3(BJ) against ωB97M-V": {"on_each_member's_sign": {"agree": 2, "disagree": 0, "too_close_to_tell": 1}, "on_each_pair's_order": {"agree": 3, "disagree": 0}, "mean_difference": 0.467, "mean_absolute_difference_as_percent_of_the_mean_size": 34.7, "mean_absolute_difference_in_changes_between_members_as_percent_of_their_mean_size": 33.0}, "r²SCAN-D4 against ωB97M-V": {"on_each_member's_sign": {"agree": 3, "disagree": 0}, "on_each_pair's_order": {"agree": 3, "disagree": 0}, "mean_difference": 1.83, "mean_absolute_difference_as_percent_of_the_mean_size": 56.1, "mean_absolute_difference_in_changes_between_members_as_percent_of_their_mean_size": 48.9}, "LC-ωPBE-D3(BJ) against ωB97M-V": {"on_each_member's_sign": {"agree": 3, "disagree": 0}, "on_each_pair's_order": {"agree": 3, "disagree": 0}, "mean_difference": 1.4, "mean_absolute_difference_as_percent_of_the_mean_size": 42.9, "mean_absolute_difference_in_changes_between_members_as_percent_of_their_mean_size": 28.4}, "CCSD(T) against ωB97M-V": {"on_each_member's_sign": {"agree": 2, "disagree": 0}, "on_each_pair's_order": {"agree": 1, "disagree": 0}, "mean_difference": -0.35, "mean_absolute_difference_as_percent_of_the_mean_size": 24.1, "mean_absolute_difference_in_changes_between_members_as_percent_of_their_mean_size": 11.1}}}, {"quantity": "the product's shortest bond from the centre to that ligand, in Å", "methods_and_checks": ["B3LYP-D4 in C-PCM water, with no outer waters. Each species' form was chosen by ωB97M-V, allowing for outer waters, and so needn't be its lowest without them, or in another method."], "members": [{"member": "Mo", "note": "In [MoOF₄(H₂O)].", "B3LYP-D4": 1.868}, {"member": "Ru", "note": "In [RuOF₄(H₂O)].", "B3LYP-D4": 1.848}, {"member": "W", "note": "In [WOF₄(H₂O)].", "B3LYP-D4": 1.881}]}]}